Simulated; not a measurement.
{"formula": "Y2RuIr3P4", "space_group": "P-4m2", "property": "Bader charges", "method": {"name": "r²SCAN, with Bader's analysis of the density", "program": "our DFT code", "known_error": "In our tests on over 100 crystals, our DFT code's and VASP's mean charges of an element differed by 0.01 e in the median, and by about 0.3 e at most, in perchlorates, where our DFT code's match a calculation with all the electrons."}, "notes": ["Sites are numbered by element in the order of the structure's list, and are given only where an element's atoms differ by 0.05 e or more.", "A Bader charge is not an oxidation state: in a salt it's usually smaller, and in an alloy it also counts how the atoms share the space.", "Our own script averages the atoms' charges, and gives any maximum of the density on a bond between two like atoms of a non-metal or metalloid to those atoms.", "Electrons between the atoms, as in an electride, count as an atom's unless the density has a maximum there.", "The values leave out spin–orbit coupling."], "structure": {"cell": {"a": 4.134, "c": 9.368}, "sites": [["Y", "2g", 0, 0.5, 0.261], ["Ru", "1a", 0, 0, 0], ["Ir", "1b", 0.5, 0.5, 0], ["Ir", "2g", 0, 0.5, 0.6148], ["P", "1c", 0.5, 0.5, 0.5], ["P", "1d", 0, 0, 0.5], ["P", "2g", 0, 0.5, 0.8667]], "relaxed_in": "r²SCAN", "starting_structure": "a calculated one from the Alexandria database"}, "values": {"mean_charges_e": {"Y": 1.79, "Ru": -0.19, "Ir": -0.78, "P": -0.26}, "charges_of_unlike_sites_e": {"Ir1": -0.68, "Ir2": -0.83, "P1": -0.16, "P2": -0.16, "P3": -0.36}, "mean_basin_volumes_Å3": {"Y": 14.2, "Ru": 16.9, "Ir": 19.1, "P": 14.3}}, "ground_state": {"method": "r²SCAN", "program": "our DFT code", "energy_above_hull_meV_per_atom": 21, "magnetic_order": "none"}, "run_times": {"this_property": ["Our DFT code, r²SCAN single point with Bader charges (10 atoms, 576 k-points): 38 s on 4 vCPUs (AMD EPYC)."]}}